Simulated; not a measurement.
{"formula": "Ca2BiZnO5", "space_group": "Cmc2_1", "property": "relaxed structure and formation energy", "method": {"name": "r²SCAN", "program": "dft", "known_error": "On oxides and halides in our tests, it missed measured formation enthalpies by 0.07 eV per atom and volumes by 1% on average. Its competing phases and elements may have used any of our builds. Put on one zero, their energies agreed within 0.13 meV per atom in nine of ten, but about one magnetic run in fifty ended in another state."}, "notes": ["A learned potential took the relaxation's first steps, and DFT finished it. No distortion of lower symmetry was looked for, except any that an order of spins or orbitals brings, so the crystal may be unstable against one.", "The values with spin–orbit coupling rest on a further run, with no atom moved and the spins started along c. All the others leave it out. In our tests on four compounds of Pb, formation energies lay 0.12 eV per atom below measured enthalpies on average without the coupling, and 0.03 below with it.", "The hull is built from a list of measured and predicted phases of these elements, in the same method. Most of those were relaxed by a learned potential and then loosely by DFT, which in a few left the potential's cell as it was.", "Without spin–orbit coupling, which lowers free atoms of Tl, Pb, Bi and Po, the cohesive energy is too high.", "A label such as Ca1 counts that element's sites, in the structure's order.", "The formation energy is relative to fcc Ca, rhombohedral Bi, hcp Zn and O₂ molecules.", "Our list of phases has no other structure of this formula, so none was compared.", "Its gap is called direct or indirect in the zone of the magnetic cell, which is twice as large as the crystal's primitive cell and folds its bands.", "The gap of an oxide of Zn, Cd, In or tetravalent Sn in r²SCAN is often half the real one.", "r²SCAN can choose the wrong magnetic order, or give one to a crystal that really has none."], "caution": "Some of these results are doubtful; see the notes after them.", "values": {"formation_energy_eV_per_atom": -2.1, "energy_above_hull_meV_per_atom": 106, "cohesive_energy_eV_per_atom": 4.56, "band_gap_eV": 0.26, "gap_is_direct": false, "least_direct_gap_eV": 0.57, "density_g_per_cm3": 5.82, "volume_Å3_per_atom": 13.77, "magnetic_order": "antiferromagnetic", "kind_of_order_is_decided_in_this_method": true, "net_moment_μB_per_formula_unit": 0.0, "formation_energy_with_spin_orbit_eV_per_atom": -2.048, "band_gap_with_spin_orbit_eV": 0.23, "dimensions_of_bonding": 3, "is_polar": true, "nearest_neighbours_Å": {"Zn–O": 1.95, "Bi–O": 2.18, "Ca–O": 2.31}, "neighbours": {"Ca1": "8 O (7 at 2.38 to 2.66 and 1 at 3.28 Å) and 1 Ca at 3.19 Å [1 more O at 3.47 Å]", "Ca2": "6 O at 2.31 to 2.46 Å", "Bi": "6 O at 2.18 to 2.32 Å [BiO₆ octahedron, angles 79 to 108°]", "Zn": "4 O (1 at 1.95, 1 at 1.96 and 2 at 1.99 Å) [ZnO₄ tetrahedron, angles 103 to 119°]", "O1": "2 Zn at 1.99 Å (114° apart), 1 Bi at 2.21 Å and 2 Ca at 2.46 and 3.28 Å", "O2 and O3": "2 Bi at 2.28 to 2.32 Å and 3 Ca at 2.39 to 2.66 Å", "O4": "1 Zn at 1.96 Å, 1 Bi at 2.18 Å and 2 Ca at 2.38 Å", "O5": "1 Zn at 1.95 Å and 4 Ca (2 at 2.31 and 2 at 2.50 Å)"}, "shortest_distances_of_other_pairs_Å": {"Ca–Bi": 3.11, "Bi–Bi": 3.33, "Zn–Zn": 3.33, "Ca–Zn": 3.49, "Bi–Zn": 3.56}, "lowest_mixture_of_other_formulas": [{"formula": "Ca4Bi2O9", "space_group": "P2_1/c", "share_of_atoms": 0.417, "formation_energy_eV_per_atom": -2.258, "structure_is_by_analogy": true}, {"formula": "ZnO", "space_group": "P6_3mc", "share_of_atoms": 0.222, "formation_energy_eV_per_atom": -1.636, "structure_is_from": "the Materials Project"}, {"formula": "CaBi2O4", "space_group": "C2/c", "share_of_atoms": 0.194, "formation_energy_eV_per_atom": -1.875, "structure_is_from": "the Materials Project"}, {"formula": "CaO", "space_group": "Fm-3m", "share_of_atoms": 0.167, "formation_energy_eV_per_atom": -3.219, "structure_is_from": "the Materials Project"}], "energy_above_that_mixture_meV_per_atom": 106}, "structure": {"cell": {"a": 3.333, "b": 13.504, "c": 11.01}, "sites": [["Ca", "4a", 0, 0.1179, 0], ["Ca", "4a", 0, 0.1185, 0.4881], ["Bi", "4a", 0, 0.2397, 0.7281], ["Zn", "4a", 0, 0.4921, 0.2563], ["O", "4a", 0, 0.0771, 0.7059], ["O", "4a", 0, 0.2687, 0.3737], ["O", "4a", 0, 0.2795, 0.0887], ["O", "4a", 0, 0.3896, 0.6536], ["O", "4a", 0, 0.4911, 0.9326]], "relaxed_in": "r²SCAN", "before_relaxation": {"source": "a calculated one from the Alexandria database", "space_group": "Cmc2_1", "cell": {"a": 3.385, "b": 13.734, "c": 11.108}, "sites": [["Ca", "4a", 0, 0.1167, 0], ["Ca", "4a", 0, 0.1173, 0.4759], ["Bi", "4a", 0, 0.2356, 0.7182], ["Zn", "4a", 0, 0.4933, 0.2488], ["O", "4a", 0, 0.0726, 0.6916], ["O", "4a", 0, 0.2644, 0.3583], ["O", "4a", 0, 0.2799, 0.0762], ["O", "4a", 0, 0.3861, 0.6496], ["O", "4a", 0, 0.4935, 0.9263]]}}, "notes_on_the_results": {"notes": ["Through its 8 O, Ca1 shares faces with 2 Ca and 1 Bi, edges with 3 Ca, 2 Bi and 2 Zn, and corners with 3 Ca, 2 Bi and 2 Zn. Through its 6 O, Ca2 shares a face with 1 Bi, edges with 5 Ca, and corners with 3 Ca (Ca–O–Ca 147 to 157°), 4 Bi and 4 Zn. Through its 6 O, Bi shares faces with 2 Ca, edges with 2 Ca and 2 Bi, and corners with 6 Ca and 3 Zn. Through its 4 O, Zn shares edges with 2 Ca, and corners with 6 Ca, 3 Bi and 2 Zn (Zn–O–Zn 114°).", "Spin–orbit coupling changes the gap by at most a third, and on average narrows the direct gaps by under a third of the least one, so the bands are taken not to be inverted by it. Its band edges weren't searched for again with spin–orbit coupling, so its gap with that may be too wide.", "By the formula's charges, its Bi has a partly filled s shell, so in the real crystal those ions may split into two valences, and have no moments. In our tests the lowest forms of BaBiO₃, SrBiO₃ and BiO₂ had two Bi sites and no moments."]}, "run_times": {"relaxation_and_ground_state": ["The learned potential PET-MAD, first guess at the structure, which DFT may not use (18 atoms): 16 s on 4 vCPUs (AMD EPYC).", "r²SCAN single point, 4 runs (18 atoms): from 19 s (96 k-points, light settings) to 49 s (96 k-points, spin-polarised, light settings) on 4 vCPUs (AMD EPYC), summing to 2.3 min.", "r²SCAN single point, 14 runs (spin-polarised): from 12 s (18 atoms, 96 k-points, light settings) to 62 s (36 atoms, 216 k-points) on 16 vCPUs (AMD EPYC), summing to 5.3 min.", "r²SCAN relaxation, 2 runs (spin-polarised): 49 s (18 atoms, 180 k-points, 7 steps) and 1.7 min (36 atoms, 216 k-points, 5 steps) on 16 vCPUs (AMD EPYC).", "r²SCAN single point with band energies, 5 runs (36 atoms, spin-polarised): from 31 s (24 k-points, bands at 15 k-points) to 91 s (216 k-points, bands at 31 k-points) on 16 vCPUs (AMD EPYC), summing to 5.6 min.", "r²SCAN+SOC single point with band energies (36 atoms, 24 k-points, bands at 15 k-points): 70 s on 16 vCPUs (AMD EPYC).", "Together these used 4.1 vCPU-hours."]}}